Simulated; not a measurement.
{"formula": "CeAsO3", "space_group": "P2_1/m", "property": "Bader charges", "method": {"name": "r²SCAN+U (U = 1 eV on Ce), with Bader's analysis of the density", "program": "our DFT code", "known_error": "In our tests on over 100 crystals, our DFT code's and VASP's mean charges of an element differed by 0.01 e in the median, and by about 0.3 e at most, in perchlorates, where our DFT code's match a calculation with all the electrons."}, "notes": ["A Bader charge is not an oxidation state: in a salt it's usually smaller, and in an alloy it also counts how the atoms share the space.", "Our own script averages the atoms' charges, and gives any maximum of the density on a bond between two like atoms of a non-metal or metalloid to those atoms.", "The remaining notes are on the crystal's structure and ground state.", "A real form can lie above another if it is made at high pressure or temperature. DFT can also misrank two forms, as r²SCAN puts rutile above anatase, and hcp Co above bcc.", "In our tests on UO₂, CeO₂ and CeF₃, the gap in r²SCAN+U was about 1 to 3 eV too narrow (against the measured gaps in Chen and Kaltsoyannis, J. Phys. Chem. C 126, 11426, 2022; Lukens et al., Chemical Science, 2023; and Itoh et al., Journal of Luminescence, 2009).", "r²SCAN+U can choose the wrong magnetic order, or give one to a crystal that really has none."], "caution": "The crystal's structure or ground state is in some doubt; see the notes after the results.", "values": {"mean_charges_e": {"Ce": 2.22, "As": 1.71, "O": -1.31}, "mean_basin_volumes_Å3": {"Ce": 17.4, "As": 12.4, "O": 13.2}}, "structure": {"cell": {"a": 4.413, "b": 5.287, "c": 6.166, "beta": 105.45}, "sites": [["Ce", "2e", 0.1626, 0.25, 0.296], ["As", "2e", 0.4224, 0.25, 0.8544], ["O", "2e", 0.8301, 0.25, 0.88], ["O", "4f", 0.3064, 0.0023, 0.657]], "relaxed_in": "r²SCAN+U (U = 1 eV on Ce)", "starting_structure": "a calculated one from the Materials Project"}, "ground_state": {"method": "r²SCAN+U", "program": "our DFT code", "energy_above_hull_meV_per_atom": 21, "magnetic_order": "ferromagnetic", "kind_of_order_is_decided_in_this_method": false}, "notes_on_the_results": {"notes": ["The remaining notes are on the crystal's structure and ground state.", "Another structure of this formula, one from the Materials Project in space group P2_1/c, lies 14 meV per atom below the crystal.", "The magnetic order is undecided, since the lowest states are too close to rank with confidence.", "The gap depends on the order: in r²SCAN+U and on the same k-points, another state, with opposed spins and no net moment, has a gap that is 0.06 eV wider."]}, "run_times": {"this_property": ["Our DFT code, r²SCAN+U single point with Bader charges (10 atoms, 280 k-points, spin-polarised): 38 s on 16 vCPUs (AMD EPYC)."]}}